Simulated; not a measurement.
{"formula": "TbNi4Au", "space_group": "F-43m", "property": "Mössbauer parameters", "of": {"nucleus": "197Au"}, "method": {"name": "r²SCAN", "program": "our DFT code", "known_error": "In our tests on ten salts, and no alloy, its splittings missed the measured ones by 0.4 mm/s on average, and by as much where they were small."}, "notes": ["The parameters are for atoms at rest. They are calculated with harder PAW data than usual. Velocities are for the γ ray of 77.3 keV.", "The hyperfine field rests on the calculated magnetic order, leaves out its orbital and dipolar parts, which can be as large, and isn't given as a value. It has hardly been tested at this nucleus, and may be several times off.", "The line was fitted to shifts from −1.47 to +2.45 mm/s, so one outside that range may be further off.", "The values leave out spin–orbit coupling.", "The remaining notes are on the crystal's structure and ground state.", "Tb is calculated as trivalent, with its 4f electrons held in the core, so their moment and levels are left out. Its PAW file is pslibrary's, regenerated with an added f projector that was set by agreement with VASP.", "The ground state's values with spin–orbit coupling are our DFT code's without it, plus the changes that VASP finds in r²SCAN, since our DFT code can't add it with our PAW files that hold 4f electrons in the core."], "caution": "The crystal's structure or ground state is in some doubt; see the notes after the results.", "structure": {"cell": {"a": 6.924}, "sites": [["Tb", "4a", 0, 0, 0], ["Ni", "16e", 0.6241, 0.6241, 0.6241], ["Au", "4c", 0.25, 0.25, 0.25]], "relaxed_in": "r²SCAN", "starting_structure": "a calculated one from the Materials Project"}, "values": {"sites": {"Au": {"isomer_shift_mm_per_s": null, "quadrupole_splitting_mm_per_s": 0, "contact_hyperfine_field_T": null}}}, "ground_state": {"method": "r²SCAN", "program": "our DFT code", "energy_above_hull_meV_per_atom": 27, "magnetic_order_without_4f_moments": "ferromagnetic"}, "notes_on_the_results": {"notes": ["At Au the isomer shift comes out as +3.07 mm/s.", "At Au the calculation gives a contact hyperfine field of +40.1 T, counted as positive along the crystal's net spin moment.", "By Löwdin's projections, Au's d orbitals hold 9.64 electrons. These counts move charge from anions to cations, so they compare only between sites with like neighbours, and to about 0.03 electron.", "The isomer shift is against a source in Pt, from the density at the nucleus by a straight line that is fitted to the measured shifts of 12 sites. It misses those by nearly a fifth of their range, so the shift isn't given as a value. Any hyperfine field from the 4f moments of Tb is left out.", "The remaining notes are on the crystal's structure and ground state.", "Learned potentials relaxed some other structures of this formula and put them higher, and DFT didn't calculate them, so one may still be lower.", "DFT often gives a metal weak moments, outside its 4f shells, that the real one lacks, so this one's may not be real."]}, "run_times": {"this_property": ["Our DFT code, r²SCAN single point with electric field gradients (6 atoms, 17×17×17 k-mesh, spin-polarised, 800 eV cutoff): 70 s on 16 vCPUs (AMD EPYC).", "Our DFT code, r²SCAN single point with electric field gradients (6 atoms, 13×13×13 k-mesh, spin-polarised, 800 eV cutoff): 1.9 min on 4 vCPUs (AMD EPYC).", "Our DFT code, r²SCAN single point (6 atoms, 10×10×10 k-mesh, spin-polarised): 47 s on 4 vCPUs (AMD EPYC).", "Together these used 29 vCPU-minutes."]}}